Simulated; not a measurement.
{"material": "amorphous Nb₁O₁.₈₂N₀.₄₅ on 4H-SiC", "family": "amorphous insulators on GaN and silicon carbide", "design": {"channel": "4H-SiC", "host": "Nb", "guest": null, "share": 0.4, "nitrogen": 0.2}, "what": "one cell of amorphous Nb₁O₁.₈₂N₀.₄₅", "formula": "Nb31N15O55", "method": "Quenched from the melt with the learned potential PET-MAD, which also gave the vibrations, and relaxed with its cell in r²SCAN (our DFT code). The gap with vibrations is from one snapshot, so its difference from the gap at rest is noisy. A gap is at Γ. It passes over one filled level for every 20 anions, and up to as many empty ones that are spread over fewer than ten atoms. Our DFT code is version 0.2.0, and VASP is version 6.6.1, in our patched build r10. PET-MAD gives forces in two ways, as the gradient of its energy and by a quicker direct prediction, which needn't agree with it. This cell was quenched with the gradient, and the glasses in the method's own check against measurements with the direct forces. The optical permittivity is from r²SCAN in VASP.", "check_against_measurements": {"summary": "Barriers for holes were compared with 18 photoemission values from three groups, mostly of simple oxides on GaN. A change of insulator within one group's values was 0.63 eV off, against 1.03 eV for predicting no change, but among the metal oxides alone it was hardly better than predicting no change. Barriers for electrons failed the same check (1.6 eV off, no better than no change), and oxynitrides, the interface's own dipole and the other properties are unchecked.", "properties": {"barrier for holes": {"bar": "missed, with an error in a change of 0.63 eV, where 0.5 was allowed and predicting no change gives 1.03", "least_change_taken_as_resolved": "0.65 eV"}}, "failed": {"barrier for electrons": "an error in a change of 1.63 eV, against a bar of 0.50 and 1.60 for predicting no change"}}, "known_limit": "Against 12 measured cases on GaN and SiC, ten of this method's conduction edges were within about 0.8 eV, as often high as low. MgO's was about 3 eV too low, and that of an oxide of Al and Ti 1.5 eV too high. So a change in the barrier for electrons between insulators was no better than predicting none.", "caveats": ["By our own rule, a cell is partly crystallised if its cations' strongest Bragg peak is over half a perfect crystal's. Glassy ones have 0.15 to 0.4 of it, and some lie between.", "The hybrid's gaps of these glasses can miss those of real films by about 2 eV either way. Silica's is 9.9 eV against a measured 8.9 (Afanas'ev and Stesmans, 2000), and MgO's barriers on GaN are 2.3 eV for holes and 0.1 for electrons, against a measured 1.2 and 2.8 (Supardan and colleagues, 2019)."], "quench_ps": 13.8, "partly_crystallised": false, "density_g_cm3": 4.281, "optical_permittivity_zz": 5.129, "gap_ev": {"r2scan": 2.679, "hse06": 3.453, "dielectric_dependent_pbe0": 3.785, "dielectric_dependent_pbe0_with_vibrations": 3.82}, "cations": {"Nb": {"anions_around": 5.355, "median_bond_angstrom": 1.966}}, "largest_force_left_ev_angstrom": 0.054, "structure_from_learned_potential": {"lattice_angstrom": [[11.735, 0.0, 0.0], [0.0, 11.735, 0.0], [0.0, 0.0, 11.735]], "sites_fractional": [["Nb", 0.196, 0.2516, 0.988], ["Nb", 0.9437, 0.4475, 0.004], ["Nb", 0.0593, 0.3739, 0.7193], ["N", 0.186, 0.3357, 0.604], ["Nb", 0.8842, 0.2403, 0.2907], ["O", 0.7858, 0.5465, 0.0086], ["N", 0.74, 0.1824, 0.2613], ["Nb", 0.615, 0.9258, 0.7465], ["O", 0.3288, 0.8474, 0.6431], ["O", 0.4527, 0.3635, 0.2129], ["O", 0.6116, 0.9836, 0.4075], ["Nb", 0.1551, 0.4533, 0.4926], ["O", 0.3521, 0.0201, 0.464], ["N", 0.7293, 0.3096, 0.6046], ["N", 0.0007, 0.5004, 0.8514], ["Nb", 0.6662, 0.3187, 0.945], ["O", 0.2123, 0.5134, 0.1543], ["Nb", 0.3309, 0.2591, 0.6744], ["Nb", 0.2947, 0.3954, 0.2336], ["Nb", 0.9431, 0.9004, 0.6681], ["O", 0.319, 0.1355, 0.0032], ["O", 0.0643, 0.4786, 0.3493], ["O", 0.7924, 0.9039, 0.773], ["O", 0.2283, 0.2765, 0.1548], ["O", 0.0654, 0.3595, 0.0274], ["O", 0.922, 0.0576, 0.6643], ["O", 0.9932, 0.5671, 0.1147], ["O", 0.5841, 0.7263, 0.0222], ["Nb", 0.4569, 0.9903, 0.3562], ["O", 0.1165, 0.7011, 0.9723], ["O", 0.7906, 0.916, 0.2716], ["Nb", 0.7698, 0.9461, 0.4123], ["Nb", 0.5957, 0.2474, 0.2423], ["O", 0.8092, 0.601, 0.6039], ["O", 0.6074, 0.2505, 0.0772], ["N", 0.8861, 0.3825, 0.2034], ["Nb", 0.4147, 0.4312, 0.87], ["Nb", 0.3234, 0.9877, 0.0634], ["O", 0.9984, 0.1487, 0.2199], ["Nb", 0.9365, 0.5213, 0.2629], ["O", 0.251, 0.3638, 0.3811], ["N", 0.348, 0.6971, 0.0696], ["Nb", 0.0307, 0.0212, 0.1208], ["O", 0.4925, 0.1431, 0.3038], ["O", 0.658, 0.973, 0.9307], ["O", 0.7994, 0.7808, 0.0206], ["O", 0.9618, 0.7677, 0.779], ["Nb", 0.8388, 0.6822, 0.4759], ["Nb", 0.5292, 0.5067, 0.301], ["O", 0.2505, 0.5746, 0.5354], ["O", 0.578, 0.5952, 0.4261], ["N", 0.0126, 0.9125, 0.2431], ["O", 0.7055, 0.0879, 0.6013], ["O", 0.2726, 0.1045, 0.6646], ["Nb", 0.6062, 0.2061, 0.6602], ["O", 0.5962, 0.5687, 0.1735], ["O", 0.1847, 0.7405, 0.2526], ["Nb", 0.7971, 0.9128, 0.9389], ["Nb", 0.4492, 0.741, 0.9473], ["N", 0.9002, 0.2994, 0.4513], ["N", 0.0179, 0.4832, 0.5913], ["O", 0.3146, 0.4034, 0.9835], ["O", 0.4727, 0.6606, 0.6127], ["N", 0.4662, 0.2509, 0.5913], ["O", 0.6215, 0.373, 0.341], ["O", 0.9085, 0.0008, 0.0108], ["O", 0.5305, 0.0527, 0.7272], ["Nb", 0.0799, 0.8185, 0.3454], ["N", 0.3554, 0.4516, 0.7062], ["Nb", 0.2454, 0.9581, 0.5906], ["Nb", 0.8591, 0.4212, 0.5542], ["O", 0.9811, 0.6908, 0.386], ["Nb", 0.7219, 0.6499, 0.0982], ["N", 0.8893, 0.8478, 0.5269], ["Nb", 0.204, 0.6643, 0.1107], ["O", 0.1647, 0.2945, 0.8306], ["O", 0.8105, 0.6443, 0.2284], ["O", 0.3875, 0.8933, 0.9506], ["Nb", 0.0592, 0.6535, 0.8331], ["O", 0.3787, 0.542, 0.304], ["O", 0.3956, 0.9592, 0.2096], ["Nb", 0.5505, 0.7408, 0.4986], ["O", 0.4007, 0.6167, 0.8463], ["O", 0.102, 0.9169, 0.6666], ["O", 0.6177, 0.8508, 0.6028], ["N", 0.1748, 0.9497, 0.0805], ["O", 0.1617, 0.9023, 0.4524], ["O", 0.0893, 0.1426, 0.0057], ["N", 0.5711, 0.4402, 0.9154], ["Nb", 0.3357, 0.6024, 0.6774], ["O", 0.6477, 0.2255, 0.8187], ["O", 0.5341, 0.8122, 0.8096], ["Nb", 0.8472, 0.1793, 0.5749], ["O", 0.8402, 0.5206, 0.4119], ["O", 0.8275, 0.3382, 0.9589], ["N", 0.9346, 0.2892, 0.6785], ["O", 0.7095, 0.7636, 0.4267], ["O", 0.8628, 0.0806, 0.4339], ["O", 0.1862, 0.6485, 0.7438], ["O", 0.4579, 0.8185, 0.4027], ["O", 0.4064, 0.272, 0.8193]]}, "structure_after_r2scan": {"lattice_angstrom": [[11.859, -0.408, -0.283], [-0.408, 11.252, 0.26], [-0.283, 0.26, 11.567]], "sites_fractional": [["Nb", 0.188, 0.2385, 0.012], ["Nb", 0.9348, 0.4204, 0.0123], ["Nb", 0.0596, 0.3649, 0.7285], ["N", 0.1856, 0.3374, 0.619], ["Nb", 0.8643, 0.2437, 0.2885], ["O", 0.7709, 0.494, 0.9943], ["N", 0.7144, 0.1597, 0.2689], ["Nb", 0.6423, 0.9494, 0.7371], ["O", 0.3369, 0.82, 0.6857], ["O", 0.4549, 0.3701, 0.2201], ["O", 0.5866, 0.9572, 0.3153], ["Nb", 0.1508, 0.454, 0.496], ["O", 0.3814, 0.0042, 0.5012], ["N", 0.7333, 0.3214, 0.5923], ["N", 0.9969, 0.4821, 0.8532], ["Nb", 0.6714, 0.3514, 0.9597], ["O", 0.2418, 0.5399, 0.1763], ["Nb", 0.3366, 0.2713, 0.6955], ["Nb", 0.2985, 0.4065, 0.2458], ["Nb", 0.9683, 0.8878, 0.6556], ["O", 0.2898, 0.1179, 0.0087], ["O", 0.0515, 0.5028, 0.3472], ["O", 0.8111, 0.88, 0.7183], ["O", 0.2355, 0.2714, 0.1711], ["O", 0.0572, 0.3398, 0.0477], ["O", 0.9532, 0.0494, 0.623], ["O", 0.9839, 0.573, 0.0966], ["O", 0.5809, 0.7584, 0.0267], ["Nb", 0.4354, 0.9824, 0.3571], ["O", 0.1555, 0.6593, 0.9688], ["O", 0.8254, 0.9507, 0.1978], ["Nb", 0.7477, 0.9811, 0.3228], ["Nb", 0.5825, 0.2522, 0.2434], ["O", 0.8126, 0.5973, 0.5902], ["O", 0.6002, 0.257, 0.0772], ["N", 0.872, 0.3871, 0.196], ["Nb", 0.408, 0.4493, 0.8969], ["Nb", 0.3021, 0.9515, 0.0636], ["O", 0.9575, 0.1503, 0.2145], ["Nb", 0.9318, 0.5426, 0.2476], ["O", 0.2242, 0.3659, 0.3815], ["N", 0.3543, 0.773, 0.0874], ["Nb", 0.991, 0.0048, 0.1405], ["O", 0.4835, 0.1494, 0.3256], ["O", 0.7313, 0.9638, 0.8845], ["O", 0.7622, 0.7115, 0.9397], ["O", 0.9673, 0.7714, 0.8084], ["Nb", 0.8309, 0.6926, 0.4533], ["Nb", 0.5475, 0.5144, 0.3149], ["O", 0.2525, 0.5819, 0.5364], ["O", 0.6301, 0.6219, 0.4237], ["N", 0.0589, 0.9458, 0.2785], ["O", 0.7086, 0.0942, 0.6184], ["O", 0.2874, 0.104, 0.6811], ["Nb", 0.6105, 0.2307, 0.6665], ["O", 0.5497, 0.5918, 0.1742], ["O", 0.1666, 0.7319, 0.2804], ["Nb", 0.8384, 0.8469, 0.8934], ["Nb", 0.4529, 0.7816, 0.9354], ["N", 0.8972, 0.2954, 0.4473], ["N", 0.0199, 0.4816, 0.5917], ["O", 0.3, 0.4075, 0.9979], ["O", 0.4807, 0.659, 0.6064], ["N", 0.4657, 0.2759, 0.6096], ["O", 0.6438, 0.3796, 0.3318], ["O", 0.9317, 0.9043, 0.0126], ["O", 0.5549, 0.0759, 0.7511], ["Nb", 0.079, 0.8161, 0.3748], ["N", 0.3545, 0.468, 0.727], ["Nb", 0.2677, 0.9458, 0.6205], ["Nb", 0.8588, 0.4337, 0.5477], ["O", 0.9357, 0.7112, 0.323], ["Nb", 0.6694, 0.6125, 0.0555], ["N", 0.9589, 0.7977, 0.521], ["Nb", 0.2117, 0.7098, 0.1214], ["O", 0.1563, 0.2827, 0.8502], ["O", 0.7709, 0.6143, 0.1785], ["O", 0.3908, 0.9299, 0.924], ["Nb", 0.0671, 0.6394, 0.8377], ["O", 0.4065, 0.5181, 0.363], ["O", 0.3375, 0.9759, 0.2297], ["Nb", 0.5567, 0.7511, 0.4948], ["O", 0.3874, 0.6391, 0.8643], ["O", 0.1235, 0.9096, 0.6965], ["O", 0.6055, 0.8771, 0.5856], ["N", 0.1613, 0.8784, 0.0772], ["O", 0.1865, 0.8809, 0.4859], ["O", 0.0747, 0.1105, 0.0401], ["N", 0.5631, 0.4835, 0.965], ["Nb", 0.3354, 0.6241, 0.6797], ["O", 0.6364, 0.3075, 0.8089], ["O", 0.5497, 0.8277, 0.8033], ["Nb", 0.8515, 0.1716, 0.5698], ["O", 0.8346, 0.5244, 0.3981], ["O", 0.8245, 0.2942, 0.9705], ["N", 0.9317, 0.2723, 0.6866], ["O", 0.7345, 0.8215, 0.4191], ["O", 0.846, 0.0619, 0.4264], ["O", 0.1746, 0.6352, 0.733], ["O", 0.4424, 0.8037, 0.4005], ["O", 0.4074, 0.2867, 0.8477]]}, "run_times": ["r²SCAN and HSE06 on the channel's crystal in our DFT code (8 atoms): 8 s on 16 vCPUs (Intel Xeon).", "melt and quench of the insulator on the channel with PET-MAD, 10 runs (274 atoms): 786 to 1,863 s each on 16 vCPUs (AMD EPYC, Intel Xeon).", "r²SCAN relaxation of the stack in our DFT code, 10 runs (370 atoms): 234 to 941 s each on 16 vCPUs (AMD EPYC, Intel Xeon).", "melt, quench and vibrations of the glass with PET-MAD, on its energy's gradient, 6 runs (101 atoms): 2,544 to 3,145 s each on 4 vCPUs (AMD EPYC).", "r²SCAN relaxation of the glass in our DFT code, 6 runs (101 atoms): 248 to 1,677 s each on 16 vCPUs (AMD EPYC, Intel Xeon).", "levels of the glass in our DFT code, once with HSE06 and twice with dielectric-dependent PBE0, 6 runs (101 atoms): 246 to 485 s each on 16 vCPUs (AMD EPYC, Intel Xeon)."]}